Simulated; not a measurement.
{"formula": "Na2IrO3", "space_group": "C2/m", "property": "the optical frequencies, with the atoms that move in each", "method": {"name": "lattice dynamics at Γ, starting from the crystal as relaxed in r²SCAN+D4", "program": "our DFT code", "run_in": "r²SCAN+D4", "as_run": ["Our DFT code calculated the vibrations at Γ from displacements in r²SCAN+D4, for the relaxed crystal, in its magnetic order."], "in_general": "The harmonic frequencies at the zone centre of the primitive cell are calculated in the ground state's own method and magnetic order, for a metal or an insulator. They leave out the longitudinal shift, anharmonicity and the rest of the zone, so they can't show that a crystal is stable. Against 15 or more crystals' measurements, r²SCAN's and HSE06's highest frequency was typically 2 or 3% off, more if soft. Our DFT code gives the force constants, or VASP the forces on displaced atoms, from which our own scripts take them. The scripts impose the crystal's symmetry and the acoustic sum rule, and find the modes.", "caveats": ["The ground state's runs didn't search the filling of the open d or f shell, so a state of lower energy, perhaps with a gap, may have been missed."]}, "notes": ["Our DFT code calculated the vibrations at Γ from displacements in r²SCAN+D4, for the relaxed crystal, in its magnetic order."], "values": {"lowest_optical_vibration_at_Γ_in_cm⁻¹": 126, "highest_vibration_at_Γ_without_the_longitudinal_shift_in_cm⁻¹": 578}, "structure": {"cell": {"a": 5.46, "b": 9.437, "c": 5.519, "beta": 109.64}, "sites": [["Na", "2a", 0, 0, 0], ["Na", "2d", 0, 0.5, 0.5], ["Na", "4g", 0, 0.3407, 0], ["Ir", "4h", 0, 0.167, 0.5], ["O", "4i", 0.2034, 0, 0.7079], ["O", "8j", 0.2455, 0.1845, 0.2938]], "relaxed_in": "r²SCAN+D4", "starting_structure": "a calculated one from the Materials Project"}, "notes_on_the_results": {"notes": ["Optical vibrations at Γ in cm⁻¹, each with the element that has the largest share of its kinetic energy: 126 (87% Na), 155 (88% Na), 156 (77% Na), 158 (84% Ir), 179 (89% Na), 196 (69% Ir), 201 (88% Ir), 205 (87% Na), 217 (87% Na), 237 (70% Na), 241 (60% Na), 253 (85% Na), 270 (88% Na), 271 (96% Na), 285 (88% Na), 375 (96% O), 375 (68% O), 376 (85% O), 399 (92% O), 400 (91% O), 421 (97% O), 427 (83% O), 439 (72% O), 453 (98% O), 455 (94% O), 455 (100% O), 464 (97% O), 484 (98% O), 488 (98% O), 500 (81% O), 520 (92% O), 522 (91% O), 578 (100% O).", "Each element's frequency in cm⁻¹, if one of its atoms moved in every primitive cell, all in step, with the other atoms held, as a root mean square over sites and directions: Na 239, Ir 210 and O 439. The root mean square of all the frequencies at Γ, with the three acoustic ones as zero, is 350 cm⁻¹."]}, "run_times": {"this_calculation": ["Our DFT code, r²SCAN+D4 finite-difference Γ-point phonons with their ground state (24 atoms, 384 k-points, spin-polarised): 63 min on 16 vCPUs (AMD EPYC)."]}}